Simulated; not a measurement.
{"property": "binding energies and charge levels of a defect pair", "host": "bulk hexagonal BN", "formula": "BN", "space_group": "P6_3/mmc", "defect": "Al on a site of B next to Be on a site of B", "symbol": "Al_B–Be_B", "method": "The defects' values and the gaps are calculated by DFT, and not measured. The main ones are the hybrid HSE06's, with PBE0's and r²SCAN's beside them where those were obtained. The program is the DFT code, a plane-wave PAW code, at 420 eV, with one mean-value k-point in each supercell. In every functional the cell is held at the measured lattice, and the host's sites and the distances between them are r²SCAN's. At each charge r²SCAN relaxed many starts in the small cell (sites, bonds made or broken, spins and random moves), and the best of those in the main cell. HSE06 then relaxed the best few at the charges that might be stable, with further starts where a carrier might settle on one atom. PBE0, whose gap is wider, relaxed HSE06's lowest states again. Charged cells have Kumagai and Oba's correction (Phys. Rev. B 89, 195205), by our own code, with the static permittivity. Band edges are the perfect crystal's in the same functional, a hybrid's from a coarse mesh plus r²SCAN's change to a fine one, and they aren't shifted to the measured gap. As a check of the size, r²SCAN's lowest structures were relaxed again in the large cell. There is no spin–orbit coupling, dispersion term or vibrational energy. Each run's spin is collinear and fixed. Open shells with no net spin were tried only on dangling bonds in a covalent crystal, or where some moments had turned over by themselves. Holes on separate anions were mostly tried only with parallel spins, so their net spin is undecided.", "known_error": "Against 60 measured levels of pairs, most of them in Si and none a deep one in an oxide, this method's HSE06 missed by 0.09 eV on average and by at most 0.42, so close levels or spins may be in the wrong order, and 14 of the 60 came out metastable or at or beyond a band's edge. Against 18 measured binding energies HSE06 missed by 0.21 eV on average and by at most 0.74, nearly always binding too strongly. Other functionals' values weren't checked against measurements. Levels in wide-gap oxides and nitrides are probably less sure, since they move with the share of exact exchange. The large cell moved about 95% of r²SCAN's levels and bindings by 0.09 eV or less, though it tends to move a layered host's further. Searching 61 defects again, with three times the random moves, found a lower state in HSE06 for 5 of them, by 0.2 to 0.5 eV, and at 7 of 183 stable charges.", "definitions": "The two parts are nearest neighbours of their kinds of site, and an interstitial lies beside its partner or on an atom beside it. A binding energy is the separate parts' energy less the pair's, so it's positive where they attract. At a fixed charge the parts share it in the cheapest way that their counted states allow, which may leave a hole (h⁺) or an electron (e⁻) to the crystal. At a given Fermi level each has its own stable charge, and electrons come and go at that level. A neutral defect is the lowest of its neutral state and its charged ones with their carriers given to the crystal, at the band's edge or self-trapped. Each charge has the lowest sites, shape and spin that were found for it, so a level may join states on unlike sites. Levels are thermodynamic. Stable charges, structures and unlabelled values are HSE06's. A level at or just beyond an edge is of a localised state, and may lie inside the real gap, above all where HSE06's is too narrow. Another functional's values are for the same charges, from its own valence band, and may lie outside its own gap. They're left out where no such state was obtained in it, or its lowest isn't counted. A state isn't counted if a carrier has over 30% of its weight spread on the far half of the atoms, so shallow, hydrogen-like levels are missing, and such a donor or acceptor shows as charged across the gap. Nor is one in which the host breaks down at an extreme charge, by joining its anions with more holes than the parts bring or by further atoms leaving their sites, though most that have a milder charge's shape do count, as do most pairs with v_O at +2. Such states weren't searched in full. A state's energy is its cell's less the perfect cell's, with its electrons exchanged at the valence band's top and no reservoir for its atoms. Its nearest atoms are in Å from its middle. An atom's moment is the spin in its share of the cell, which can be a neighbour's dangling bond's. A small v is a vacancy.", "notes_with_values_in_HSE06_unless_they_name_another_method": ["Some of these results are doubtful; see the notes after them."], "band_gap_eV": {"HSE06": 5.55, "PBE0": 6.3, "r2SCAN": 4.79}, "binding_energies": {"at_fixed_charge": [{"reaction": "Al_B(0) + Be_B(0) + h⁺ → Al_B–Be_B(+1)", "binding_eV": {"HSE06": 0.67}}, {"reaction": "Al_B(0) + Be_B(0) → Al_B–Be_B(0)", "binding_eV": {"HSE06": 0.59, "PBE0": 0.61, "r2SCAN": 0.46, "r2SCAN_in_the_large_cell": 0.43}}, {"reaction": "Al_B(0) + Be_B(-1) → Al_B–Be_B(-1)", "binding_eV": {"HSE06": 0.05, "PBE0": 0.04, "r2SCAN": 0.0, "r2SCAN_in_the_large_cell": 0.03}}], "by_fermi_level_in_HSE06": [{"fermi_level": "the valence band's top", "reaction": "Al_B(0) + Be_B(0) → Al_B–Be_B(+1) + e⁻", "binding_eV": {"HSE06": 0.67}}, {"fermi_level": "mid-gap", "reaction": "Al_B(0) + Be_B(-1) → Al_B–Be_B(-1)", "binding_eV": {"HSE06": 0.05}}, {"fermi_level": "the conduction band's bottom", "reaction": "Al_B(-2) + Be_B(-1) → Al_B–Be_B(-1) + 2 e⁻", "binding_eV": {"HSE06": -0.7}}], "between_neutral_defects_in_HSE06": {"binding_eV": {"HSE06": 0.59}, "with_their_carriers_in_the_crystal": []}}, "stable_charges_in_HSE06": [1, 0, -1], "charge_transition_levels": [{"transition": "(+1/0)", "above_valence_band_eV": {"HSE06": 0.08, "PBE0": 0.42, "r2SCAN": -0.12, "r2SCAN_in_the_large_cell": -0.02}, "below_conduction_band_in_HSE06_eV": 5.47}, {"transition": "(0/-1)", "above_valence_band_eV": {"HSE06": 1.23, "PBE0": 1.6, "r2SCAN": 0.91, "r2SCAN_in_the_large_cell": 0.96}, "below_conduction_band_in_HSE06_eV": 4.32}], "parts_alone": {"Al_B": {"stable_charges_in_HSE06": [0, -2], "charge_transition_levels": [{"transition": "(0/-2)", "above_valence_band_eV": {"HSE06": 5.18, "PBE0": 5.55, "r2SCAN": 4.59, "r2SCAN_in_the_large_cell": 4.57}, "below_conduction_band_in_HSE06_eV": 0.38}], "levels_of_metastable_charges_between": [{"transition": "(0/-1)", "above_valence_band_eV": {"HSE06": 5.2, "PBE0": 5.58, "r2SCAN": 4.56, "r2SCAN_in_the_large_cell": 4.53}, "below_conduction_band_in_HSE06_eV": 0.35}, {"transition": "(-1/-2)", "above_valence_band_eV": {"HSE06": 5.15, "PBE0": 5.53, "r2SCAN": 4.61, "r2SCAN_in_the_large_cell": 4.62}, "below_conduction_band_in_HSE06_eV": 0.4}]}, "Be_B": {"stable_charges_in_HSE06": [0, -1], "charge_transition_levels": [{"transition": "(0/-1)", "above_valence_band_eV": {"HSE06": 0.69, "PBE0": 1.04, "r2SCAN": 0.45, "r2SCAN_in_the_large_cell": 0.55}, "below_conduction_band_in_HSE06_eV": 4.87}]}}, "states": [{"method": "HSE06", "charge": 1, "stable_for_fermi_levels_eV": [0.0, 0.08], "net_spin_μB": 2, "structure": "One Be lies 0.31 Å from a 3-fold site of B, with 3 N at 1.54 to 1.59 Å. One Al lies between the sites, with 4 N at 1.77 to 2.01 Å. A 3-fold site of B is empty, 2.54 Å from the Be and 1.04 Å from the Al. Those two atoms are 2.86 Å apart. Its largest moments, in μB, are 0.70 on N, 0.48 on N and 0.22 on N.", "energy_eV": {"HSE06": -313.088}, "of_which_Kumagai_Oba_correction_eV": 0.373, "nearest_atoms": ["Be 1.68 0.00 0.56", "Al -0.84 0.01 -0.80", "N 3.00 -0.78 0.40", "N 0.49 -0.88 0.02", "N 1.65 1.57 0.33", "N -2.21 -0.81 -0.03", "N -0.82 1.63 -0.06", "N -0.84 -0.01 -2.81"]}, {"method": "HSE06", "charge": 0, "stable_for_fermi_levels_eV": [0.08, 1.23], "net_spin_μB": 1, "structure": "One Be lies on a 3-fold site of B, with 3 N at 1.54 to 1.59 Å. One Al lies between the sites, with 4 N at 1.75 to 2.04 Å. A 3-fold site of B is empty, 2.57 Å from the Be and 1.04 Å from the Al. Those two atoms are 2.79 Å apart. Its largest moments, in μB, are 0.70 on N.", "energy_eV": {"HSE06": -313.008}, "of_which_Kumagai_Oba_correction_eV": 0, "nearest_atoms": ["Be 1.70 0.02 0.43", "Al -0.84 0.01 -0.73", "N 1.66 1.55 0.30", "N 3.01 -0.81 0.41", "N 0.50 -0.93 -0.01", "N -2.20 -0.84 0.01", "N -0.82 1.63 -0.04"], "next_state_found": {"method": "HSE06", "higher_by_eV": {"HSE06": 0.46}, "net_spin_μB": 1, "structure": "One N lies between the sites, with 2 B at 1.45 to 1.65 Å, 1 Be at 1.60 Å and 1 Al at 1.77 Å. One Al lies 0.98 Å from a 3-fold site of B, with 4 N at 1.75 to 2.00 Å. One Be lies 0.56 Å from a 3-fold site of B, with 3 N at 1.55 to 1.64 Å. A 3-fold site of N is empty, 1.11 Å from the N, 1.83 Å from the Al and 1.59 Å from the Be. Its largest moments, in μB, are 0.54 on N and 0.17 on N."}}, {"method": "HSE06", "charge": -1, "stable_for_fermi_levels_eV": [1.23, 5.55], "net_spin_μB": 0, "structure": "One N lies between the sites, with 2 B at 1.44 to 1.65 Å, 1 Be at 1.63 Å and 1 Al at 1.77 Å. One Al lies 0.95 Å from a 3-fold site of B, with 4 N at 1.75 to 2.02 Å. One Be lies 0.44 Å from a 3-fold site of B, with 3 N at 1.55 to 1.63 Å. A 3-fold site of N is empty, 1.10 Å from the N, 1.82 Å from the Al and 1.56 Å from the Be.", "energy_eV": {"HSE06": -311.777}, "of_which_Kumagai_Oba_correction_eV": 0.246, "nearest_atoms": ["N -0.10 -0.53 0.46", "Al 1.35 0.47 0.33", "Be -1.27 0.41 -0.17", "B 0.00 -1.83 -0.18", "N -2.55 -0.35 -0.61", "N -1.19 1.98 -0.40", "B -0.05 -0.42 2.11", "N 1.29 2.07 -0.38", "N 2.68 -0.37 -0.45", "N 1.31 0.39 2.35"], "next_state_found": {"method": "HSE06", "higher_by_eV": {"HSE06": 0.17}, "net_spin_μB": 0, "structure": "One Al lies 0.95 Å from a 3-fold site of B, with 4 N at 1.72 to 2.18 Å. One Be lies on a 3-fold site of B, with 3 N at 1.56 to 1.59 Å. Those two atoms are 2.64 Å apart."}}, {"method": "HSE06", "charge": -2, "stable_for_fermi_levels_eV": null, "net_spin_μB": 1, "structure": "One Be lies 0.36 Å from a 3-fold site of B, with 3 N at 1.55 to 1.59 Å. One Al lies 0.96 Å from a 3-fold site of B, with 3 N at 1.75 to 1.80 Å. Those two atoms are 2.76 Å apart. Its largest moments, in μB, are 0.35 on B and 0.22 on Al.", "energy_eV": {"HSE06": -305.743}, "of_which_Kumagai_Oba_correction_eV": 1.168}, {"method": "HSE06", "charge": -3, "stable_for_fermi_levels_eV": null, "net_spin_μB": 0, "structure": "One Be lies 0.33 Å from a 3-fold site of B, with 3 N at 1.54 to 1.59 Å. One Al lies between the sites, with 3 N at 1.79 to 1.86 Å and 1 B at 2.17 Å. A 3-fold site of B is empty, 2.43 Å from the Be and 1.02 Å from the Al. Those two atoms are 2.86 Å apart.", "energy_eV": {"HSE06": -299.79}, "of_which_Kumagai_Oba_correction_eV": 2.742}], "search": {"charges_tried": [-3, -2, -1, 0, 1, 2, 3], "r2SCAN_relaxations_in_the_small_cell": 385, "r2SCAN_relaxations_in_the_main_cell": 43, "HSE06_relaxations": 24}, "host_crystal": {"lattice": "measured (Wyckoff, Crystal Structures, volume 1, 1963), with the atoms relaxed in r²SCAN", "primitive_cell_Å": ["2.5040 0.0000 0.0000", "-1.2520 2.1685 0.0000", "0.0000 0.0000 6.6610"], "atoms_Å": ["B 0.0000 1.4457 1.6652", "B 1.2520 0.7228 4.9958", "N 0.0000 1.4457 4.9958", "N 1.2520 0.7228 1.6652"], "static_permittivity_in_r2SCAN_xx_yy_zz": [6.2, 6.2, 3.1], "supercells": {"small": {"atoms": 96, "nearest_image_Å": 10}, "main": {"atoms": 168, "nearest_image_Å": 12.8, "matrix": [[-2, 3, -1], [-2, 3, 1], [5, 3, -1]], "k_point": [0.23, 0.27, 0.25]}, "large": {"atoms": 344, "nearest_image_Å": 15.9}}}, "notes_on_the_results": {"notes_with_values_in_HSE06_unless_they_name_another_method": ["Al_B(-2) has more electrons than such parts usually hold, near the conduction band, so some may be the host's own."]}, "run_times": ["search of many r²SCAN relaxations, four at a time, in the small cell, 10 runs (96 atoms): 520 to 1,625 s each on 16 vCPUs (AMD EPYC, Intel Xeon).", "r²SCAN relaxation, in the main cell, 44 runs: 33 to 155 s each on 8 vCPUs (AMD EPYC, Intel Xeon).", "HSE06 band edges, in the primitive cell (4 atoms): 6 s on 32 vCPUs (AMD EPYC).", "r²SCAN band edges, in the primitive cell, 2 runs (4 atoms): 7 s each on 32 vCPUs (AMD EPYC).", "HSE06 relaxation, in the main cell, 25 runs: 6 to 16 s each on one H100.", "r²SCAN relaxation, in the large cell, 4 runs: 4 to 9 s each on one H100.", "PBE0 relaxation, in the main cell, 4 runs: 4 to 18 s each on one H100.", "PBE0 band edges, in the primitive cell (4 atoms): 7 s on 32 vCPUs (AMD EPYC)."]}